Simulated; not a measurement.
{"formula": "KNaCl2", "space_group": "R-3m", "property": "effective masses", "method": {"name": "r²SCAN+rVV10 without spin–orbit coupling or phonons, as the bare bands' conductivity masses, averaged over each edge's carriers at 300 K", "program": "The DFT code and BoltzTraP2 26.3.1", "known_error": "We have no test on bands as narrow as its holes', whose masses depend strongly on the functional, and whose real carriers often hop as small polarons, while in our tests the electrons' masses of 12 semiconductors were 8% off HSE06's."}, "notes": ["A carrier's mass is the harmonic mean over directions.", "The distance to the next band is the least at one k-point, among the states within 0.1 eV of the edge.", "The remaining notes are on the crystal's structure and ground state.", "The gap of a halide in r²SCAN+rVV10 is typically 25 to 35% too narrow, by our tests."], "structure": {"cell": {"a": 4.148, "c": 20.697}, "sites": [["K", "3a", 0, 0, 0], ["Na", "3b", 0, 0, 0.5], ["Cl", "6c", 0, 0, 0.2406]], "relaxed_in": "r²SCAN+rVV10", "starting_structure": "a calculated one from the Materials Project"}, "values": {"electron_mass_mₑ": 0.43, "electron_density_of_states_mass_mₑ": 0.43, "effective_density_of_conduction_states_at_300_K_per_cm3": 7e+18, "conduction_bottom_at": "Γ", "distance_to_the_next_conduction_band_eV": 2.02, "hole_mass_mₑ": 3.8, "hole_masses_by_direction_mₑ": {"in the ab plane": 3.9, "along c": 3.6}, "hole_density_of_states_mass_mₑ": 5.6, "effective_density_of_valence_states_at_300_K_per_cm3": 3.3e+20, "valence_top_at": "Γ", "distance_to_the_next_valence_band_eV": 0.0}, "ground_state": {"method": "r²SCAN+rVV10", "program": "dft", "energy_above_hull_meV_per_atom": 18, "magnetic_order": "none"}, "run_times": {"this_property": ["r²SCAN+rVV10 single point with band energies, 6 runs (4 atoms, 108 k-points): from 8 s (bands at 58 k-points) to 12 s (bands at 320 k-points) on 4 vCPUs (Intel Xeon), summing to 57 s.", "BoltzTraP2, band interpolation and Boltzmann transport (4 atoms, 6 bands, 373 irreducible k-points): 28 s on 4 vCPUs (AMD EPYC).", "Together these used 5.7 vCPU-minutes."]}}